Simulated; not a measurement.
{"material": "amorphous Ta₆₈Nb₁₈Al₁₄ oxide", "nominal_atomic_percent": {"Al": 4.17, "Nb": 5.36, "O": 70.24, "Ta": 20.24}, "how_its_cells_were_made": "The learned potential PET-MAD-S 1.6 cooled 6 melts of about 101 atoms (starting temperature 4000 to 4400 K) at 89 to 97 K/ps, with its pressure corrected to DFT's, to 45% of their starting temperature, and then to 300 K in a few ps. VASP, in r²SCAN+rVV10 without spin, then relaxed each glass's atoms and volume at 0 K. Springs kept the hot anions from pairing. So fast a quench leaves more disorder than a real glass has, and the composition may really crystallise or unmix.", "cells": 6, "density": {"method": "The volume that VASP's r²SCAN+rVV10 gave after the learned potential's quench.", "known_error": "It was 4% from the measured density (root mean square) in 45 oxide glasses and dense films.", "g_per_cm3": 6.6}, "thermal_conductivity": {"method": "Calculated by the harmonic theory of Allen and Feldman, in r²SCAN+rVV10 without spin, by our plane-wave PAW DFT code. That relaxed each cell's atoms again at its volume, to 0.003 eV/Å, and found its force constants by perturbation theory, at 500 eV and Γ. They were interpolated to 4×4×4 wavevectors, with the long-ranged forces of the Born charges. A mode's diffusivity sums its couplings to the others by the heat flux, and we gave that sum's delta function a Gaussian's standard deviation of 1.1 to 1.2 meV, which is four spacings of the lower half of the modes. The modes have Bose–Einstein statistics, and the structure is frozen at every temperature. Anharmonicity, the long free paths of sound waves, any electrons' heat and a film's interfaces are left out.", "known_error": "It usually reads low, and it failed its check on films. For about 55 bulk oxide glasses at room temperature, it gave a median 0.8 of the measured value, and 0.65 to 1.1 for eight in ten. About a quarter of those were measured as diffusivities, which we multiplied by our own heat capacities. For 19 oxide and nitride films the median was 0.8 too, but that range was 0.5 to 1.6, and it predicted the changes between one laboratory's films no better than assuming none. In–Zn and In–Ga–Zn oxides read 0.45 to 0.75, and no oxide of Hf or Zr could be checked. Other temperatures are nearly unchecked, and the cold values can be much lower still, as Si₃N₄'s was at 100 K.", "numerical_tests": "In tests on three to fourteen oxide cells each, other k-points, a higher cutoff or HSE06 moved the value at 300 K by under 2%. Twice the atoms moved Al₂O₃'s by 2%, and SiO₂'s by −1 ± 8%. VASP's force constants, with our own sum, agreed within 3% in two cells.", "at_300_k_w_per_m_k": 0.713, "its_standard_error_over_the_cells": 0.02, "by_cell_at_300_k_w_per_m_k": {"1": 0.731, "2": 0.674, "3": 0.753, "4": 0.745, "5": 0.749, "6": 0.625}, "thermal_diffusivity_at_300_k_mm2_per_s": 0.321, "by_temperature_w_per_m_k": {"100 K": 0.364, "150 K": 0.496, "200 K": 0.591, "250 K": 0.661, "300 K": 0.713, "400 K": 0.782, "500 K": 0.822, "600 K": 0.847}}, "minimum_thermal_conductivity": {"method": "Cahill and Pohl's formula, for comparison, with the speeds of sound from Voigt's averages of VASP's r²SCAN+rVV10 elastic constants. For those a learned potential proposed how the ions follow a strain.", "known_error": "For about 75 oxides and nitrides, the value at 300 K was a median 1.0 times the measured one, and 0.7 to 1.6 for eight in ten. Such cells' Young's moduli average about a fifth under the measured ones, so the speeds are probably a tenth low.", "longitudinal_and_transverse_speeds_km_per_s": [4.25, 2.43], "at_300_k_w_per_m_k": 0.82, "at_high_temperature_w_per_m_k": 0.89}, "thermodynamics": {"method": "Our harmonic sums over the same r²SCAN+rVV10 modes of our DFT code, at constant volume.", "known_error": "They weren't checked against measurements. They leave out anharmonicity, expansion, the glass transition and the configurational entropy.", "heat_capacity_j_per_g_k": {"100 K": 0.14, "150 K": 0.209, "200 K": 0.263, "250 K": 0.304, "300 K": 0.336, "400 K": 0.378, "500 K": 0.403, "600 K": 0.419}, "vibrational_entropy_at_300_k_j_per_k_and_mole_of_atoms": 19.4, "zero_point_energy_mev_per_atom": 73.9}, "vibrations": {"method": "Our sums over the same harmonic r²SCAN+rVV10 modes and Allen–Feldman diffusivities of our DFT code, with the cells pooled. A participation ratio is 1 where all atoms share a mode's energy equally.", "known_error": "They weren't checked against measurements. In four cells of various glasses, VASP's wavenumbers agreed within about 5 cm⁻¹ (root mean square). So small a cell describes the lowest band poorly, and overstates a localised mode's participation ratio.", "columns": ["per cent of the modes", "their mean diffusivity in mm²/s", "per cent of the conductivity at 300 K", "their mean participation ratio at Γ", "per cent of the infrared intensity at Γ, by the Born charges of every cell"], "by_wavenumber_per_cm": {"0 to 100": [9.9, 0.538, 22.5, 0.24, 1.0], "100 to 200": [16.6, 0.353, 24.0, 0.35, 4.4], "200 to 300": [16.4, 0.319, 19.8, 0.41, 12.9], "300 to 400": [14.0, 0.284, 13.7, 0.38, 12.4], "400 to 500": [12.1, 0.207, 7.5, 0.28, 10.7], "500 to 600": [8.3, 0.189, 3.9, 0.2, 17.0], "600 to 700": [8.3, 0.238, 4.0, 0.22, 23.4], "700 to 800": [4.8, 0.243, 1.9, 0.19, 10.7], "800 to 900": [4.3, 0.341, 1.8, 0.21, 4.4], "900 to 1000": [4.2, 0.204, 0.8, 0.16, 2.6], "1000 to 1100": [0.9, 0.053, 0.0, 0.05, 0.6]}}, "dielectric_response": {"method": "Perturbation theory in r²SCAN+rVV10 by our DFT code, on a shifted 2×2×2 mesh, with the ions' part from the harmonic modes at Γ. One soft mode can dominate that part in a cell, so these are medians over every cell.", "known_error": "These weren't themselves checked against measurements. In 356 oxide cells both constants were a median 2% above those of a method in VASP, whose static constant erred by about 25% against measured oxides. That one was 1.6 to 1.8 times too high for five of nine films with much La or Zr, and only 0.4 to 0.6 of the four highest measured constants, those of Nb₂O₅, SrTa₂O₆, LaLuO₃ and a bismuth borate.", "electronic_dielectric_constant": 4.27, "static_dielectric_constant": 20.9, "mean_born_charges_e": {"Al": 3.38, "Nb": 5.96, "O": -2.45, "Ta": 6.18}}, "run_times": ["r²SCAN+rVV10 relaxation, perturbation theory with a field and Allen–Feldman sums in our DFT code, 6 runs (100 to 101 atoms): 506 to 666 s each on 16 vCPUs (AMD EPYC)."]}